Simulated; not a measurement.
{"formula": "SiC", "crystal": "3C-SiC", "space_group": "F-43m", "property": "how much a point defect lowers the lattice thermal conductivity", "of": {"defect": "Sb on Si's site", "site": "4a (0, 0, 0)", "charge": 1, "unpaired_electrons": 0, "guest's_distance_from_that_site_in_r²SCAN_Å": 0.0, "masses_amu": {"Sb": 121.8, "Si": 28.1}, "1e20_per_cm3_as_percent_of_the_atoms": 0.1}, "series": ["Defects on Si's site in 3C-SiC, at a charge of +1, as scatterers of heat", "Sb on Si's site in 3C-SiC, at each charge, as a scatterer of heat", "Sb on Si's site in different crystals, at a charge of +1, as a scatterer of heat"], "method": {"programs": "VASP 6.6.1 for the forces, phono3py 4.13 for three-phonon scattering and the Boltzmann equation, FourPhonon 1.3 for four-phonon scattering, and our own scripts for the sum over the three lowest branches, isotope scattering (by Tamura's formula), relaxations, force constants and T-matrix", "steps": ["The defect's spin and starting structure were taken from a separate search of ours in VASP, among several structures. By that search's energies in r²SCAN, set against HSE06's band edges, this is its stable charge for Fermi levels from 0 to 2.19 eV above the valence-band top, in a gap of 2.23 eV.", "It was relaxed in r²SCAN in supercells of 64 and 216 sites, and from r²SCAN's structure in HSE06 and in PBEsol in 64, each at that method's own lattice constants, in a uniform background charge. Since one k-point can distort a defect in the small supercell, r²SCAN relaxed it there with 4 symmetric ones, and the force that one alone then leaves was taken out of the other two methods' relaxations. Its distances and stretching constants are given for the large supercell in r²SCAN, and for the small one in the other two.", "In each of those, force constants were calculated for the guest and its first neighbours, and for any far-moved or spin-bearing atoms and their neighbours, by moves of ±0.02 Å, with symmetry used for equivalent atoms. In r²SCAN's small supercell that was done for the nearest 17 atoms, out to about the second neighbours, and every method takes the outer ones' part from there. HSE06 and PBEsol take the change from the small supercell to the large one from r²SCAN. Further out, to about 8 Å, the change in the force constants comes from the defect's strain and the pure crystal's third-order constants.", "Each phonon's rate of scattering is the T-matrix's, which holds to all orders for one defect in an endless crystal (after Mingo and others, 2010). It's averaged over the defect's orientations, multiplied by the concentration, and added to the phonon's other rates. A rate that is given for a frequency is a weighted mean over the phonons within about 12% of it, each scaled to it as the fourth power (or within about 20% and as the square, for the pure crystal's). So near a sharp resonance it can be far from the rate at that very frequency. Mass and bonds interfere, so their separate parts don't add up to the whole. A resonance here is a frequency at which one scattering channel's phase shift rises through an odd multiple of π/2, where that channel scatters as strongly as it can. It may be sharp or very broad, and is counted only if the shift goes on by at least 0.1π before it falls back. The shifts are found with the crystal's spectrum smoothed over about 0.2% of its highest frequency, so a resonance that needs a sharper feature of that spectrum, such as a flat band's edge, isn't counted. In 200 tests on coarser grids of frequencies and wavevectors, 96% gave the same result within 3%. In the others the lowest resonance moved by up to 60%, or was found on only one grid.", "The pure crystal was relaxed in each method, at 0 K and with no thermal expansion. HSE06's was relaxed in r²SCAN with the hybrid's change in the forces and stress added, as found in a supercell of 64 atoms.", "Its harmonic force constants come from moving each atom by ±0.02 Å, in r²SCAN in a supercell of 216 atoms. HSE06's and PBEsol's are those, plus the method's own difference from r²SCAN in 64 atoms. Each supercell has one k-point, away from Γ, and a cutoff of 420 eV. The dipoles' long-range part has VASP's Born charges in PBEsol, and the electronic permittivity in r²SCAN from our DFT code. It's multiplied by 1.02 in HSE06 and 0.92 in PBEsol, as fitted to their distant force constants.", "Its third- and fourth-order constants were fitted to the forces in small, randomly shaken supercells, in r²SCAN and in PBEsol. HSE06 has no fit of its own. It takes r²SCAN's, with the third order multiplied by 1.02, the ratio of the two methods' cubic forces in one shaken supercell.", "The conductivity is the lattice's alone, with three-phonon, four-phonon and natural isotope scattering, and is a mean over directions unless one is named. Relaxation times were summed over a mesh of 29,791 wavevectors, except in the three lowest branches, which our own script summed over 6,000 distinct ones that crowd towards Γ. There the three- and four-phonon rates are interpolated, with the three-phonon ones near Γ calculated on meshes two and four times as fine. For longer waves than were calculated, both are taken to fall as the square of the frequency. What the full solution of the Boltzmann equation adds to the relaxation times' result was taken from a mesh of 9,261 wavevectors, and the tunnelling between branches was added."], "known_error": "This method missed our pass mark against measurements at 300 K. For 11 impurities that give few free carriers, r²SCAN's added thermal resistivity is typically off by a factor of 1.6, either way, where the mark was 1.5. The worst three are off by 2.5 to 3, and the conductivity itself typically by 22%. Of 21 pairs of their samples that differ clearly, 15 are in the right order. A twelfth impurity gave no result. It's much worse for dopants that give free carriers. For five in Si, 3C-SiC and GaN, the measured added resistivity is typically four times r²SCAN's, and can be far more, probably because the carriers' own scattering is left out. So these values aren't those of a crystal with that many free carriers. The change in the force constants is cut off beyond the nearest atoms, in every method alike. Against r²SCAN's own forces for a frozen sound wave, on ten dopants, that put the bonds' part of the scattering off by about 10% in the middle of the acoustic band, and by a typical factor of 1.5 (2.7 at worst) at the lowest frequencies tested, either way. Against published calculations of 12 defects, r²SCAN's added resistivity is within 40% for nine. For three shallow dopants it's about two to four times smaller than theirs, which we haven't explained."}, "results": {"r²SCAN": {"mean_conductivity_at_300_K_without_free_carriers_W_per_m_K": {"pure": 477, "1e17 per cm³": 473, "1e18 per cm³": 446, "1e19 per cm³": 352, "1e20 per cm³": 185, "1e21 per cm³": 54.1}, "defects_per_cm3_that_lower_it_by": {"a tenth": 1.8e+18, "half": 5e+19}, "with_1e20_defects_per_cm3": {"fall_at_300_K_percent": 61, "added_thermal_resistivity_at_300_K_m_K_per_kW": 3.3, "conductivity_at_300_K_with_part_of_the_scattering_W_per_m_K": {"the change of mass alone": 185, "the change of the bonds alone": 389}, "other_conductivities_W_per_m_K": {"at 200 K": {"pure": 921, "with_defects": 244}, "at 400 K": {"pure": 317, "with_defects": 150}, "at 600 K": {"pure": 190, "with_defects": 109}, "with boundaries that limit free paths to 20 nm, at 300 K": {"pure": 37.9, "with_defects": 30.7}, "with boundaries that limit free paths to 100 nm, at 300 K": {"pure": 115, "with_defects": 67.2}, "with boundaries that limit free paths to 1000 nm, at 300 K": {"pure": 282, "with_defects": 106}}, "below_which_half_of_the_heat_is_carried_by_relaxation_times_at_300_K": {"frequency_THz": {"pure": 5.7}, "free_path_nm": {"pure": 470}}, "mean_scattering_rates_of_phonons_at_300_K_per_ns": {"2 THz": {"by_the_defects": 1.0, "by_their_mass_alone": 0.96, "by_their_bonds_alone": 0.011, "in_the_pure_crystal": 1.9}, "3 THz": {"by_the_defects": 9.4, "by_their_mass_alone": 7.8, "by_their_bonds_alone": 0.08, "in_the_pure_crystal": 9.2}, "4 THz": {"by_the_defects": 95, "by_their_mass_alone": 59, "by_their_bonds_alone": 0.37, "in_the_pure_crystal": 8.1}, "6 THz": {"by_the_defects": 220, "by_their_mass_alone": 310, "by_their_bonds_alone": 3.7, "in_the_pure_crystal": 25}, "8 THz": {"by_the_defects": 77, "by_their_mass_alone": 80, "by_their_bonds_alone": 29, "in_the_pure_crystal": 28}, "12 THz": {"by_the_defects": 59, "by_their_mass_alone": 59, "by_their_bonds_alone": 18, "in_the_pure_crystal": 100}}}, "lowest_resonance": {"frequency_THz": 5.0}, "the_guest's_neighbours": [{"to": "4 C", "distance_Å": 2.06, "stretching_constant_eV_per_Å2": 13.4}], "Si's_neighbours_in_the_pure_crystal": [{"to": "4 C", "distance_Å": 1.89, "stretching_constant_eV_per_Å2": 10.0}], "principal_stiffnesses_against_moving_that_atom_alone_eV_per_Å2": {"Sb": [29.6, 29.6, 29.6], "Si in the pure crystal": [26.3, 26.3, 26.3]}}, "HSE06": {"mean_conductivity_at_300_K_without_free_carriers_W_per_m_K": {"pure": 517, "1e17 per cm³": 512, "1e18 per cm³": 481, "1e19 per cm³": 374, "1e20 per cm³": 192, "1e21 per cm³": 55.5}, "defects_per_cm3_that_lower_it_by": {"a tenth": 1.6e+18, "half": 4.5e+19}, "with_1e20_defects_per_cm3": {"fall_at_300_K_percent": 63, "added_thermal_resistivity_at_300_K_m_K_per_kW": 3.3, "conductivity_at_300_K_with_part_of_the_scattering_W_per_m_K": {"the change of mass alone": 193, "the change of the bonds alone": 421}, "other_conductivities_W_per_m_K": {"at 200 K": {"pure": 986, "with_defects": 250}, "at 400 K": {"pure": 344, "with_defects": 157}, "at 600 K": {"pure": 207, "with_defects": 115}, "with boundaries that limit free paths to 20 nm, at 300 K": {"pure": 39.1, "with_defects": 31.6}, "with boundaries that limit free paths to 100 nm, at 300 K": {"pure": 121, "with_defects": 69.9}, "with boundaries that limit free paths to 1000 nm, at 300 K": {"pure": 305, "with_defects": 111}}, "below_which_half_of_the_heat_is_carried_by_relaxation_times_at_300_K": {"frequency_THz": {"pure": 5.8}, "free_path_nm": {"pure": 510}}, "mean_scattering_rates_of_phonons_at_300_K_per_ns": {"2 THz": {"by_the_defects": 1.0, "by_their_mass_alone": 0.96, "by_their_bonds_alone": 0.01, "in_the_pure_crystal": 1.9}, "3 THz": {"by_the_defects": 9.4, "by_their_mass_alone": 7.8, "by_their_bonds_alone": 0.076, "in_the_pure_crystal": 8.5}, "4 THz": {"by_the_defects": 92, "by_their_mass_alone": 59, "by_their_bonds_alone": 0.36, "in_the_pure_crystal": 7.4}, "6 THz": {"by_the_defects": 230, "by_their_mass_alone": 310, "by_their_bonds_alone": 3.6, "in_the_pure_crystal": 22}, "8 THz": {"by_the_defects": 78, "by_their_mass_alone": 81, "by_their_bonds_alone": 27, "in_the_pure_crystal": 28}, "12 THz": {"by_the_defects": 60, "by_their_mass_alone": 60, "by_their_bonds_alone": 18, "in_the_pure_crystal": 91}}}, "lowest_resonance": {"frequency_THz": 5.1}, "the_guest's_neighbours": [{"to": "4 C", "distance_Å": 2.05, "stretching_constant_eV_per_Å2": 14.7}], "Si's_neighbours_in_the_pure_crystal": [{"to": "4 C", "distance_Å": 1.88, "stretching_constant_eV_per_Å2": 10.5}], "principal_stiffnesses_against_moving_that_atom_alone_eV_per_Å2": {"Sb": [30.8, 30.8, 30.8], "Si in the pure crystal": [27.0, 27.0, 27.0]}}, "PBEsol": {"mean_conductivity_at_300_K_without_free_carriers_W_per_m_K": {"pure": 463, "1e17 per cm³": 458, "1e18 per cm³": 429, "1e19 per cm³": 335, "1e20 per cm³": 175, "1e21 per cm³": 51.5}, "defects_per_cm3_that_lower_it_by": {"a tenth": 1.6e+18, "half": 4.7e+19}, "with_1e20_defects_per_cm3": {"fall_at_300_K_percent": 62, "added_thermal_resistivity_at_300_K_m_K_per_kW": 3.5, "conductivity_at_300_K_with_part_of_the_scattering_W_per_m_K": {"the change of mass alone": 176, "the change of the bonds alone": 374}, "other_conductivities_W_per_m_K": {"at 200 K": {"pure": 892, "with_defects": 232}, "at 400 K": {"pure": 306, "with_defects": 141}, "at 600 K": {"pure": 182, "with_defects": 102}, "with boundaries that limit free paths to 20 nm, at 300 K": {"pure": 37.5, "with_defects": 30.3}, "with boundaries that limit free paths to 100 nm, at 300 K": {"pure": 113, "with_defects": 66.5}, "with boundaries that limit free paths to 1000 nm, at 300 K": {"pure": 279, "with_defects": 105}}, "below_which_half_of_the_heat_is_carried_by_relaxation_times_at_300_K": {"frequency_THz": {"pure": 5.5}, "free_path_nm": {"pure": 510}}, "mean_scattering_rates_of_phonons_at_300_K_per_ns": {"2 THz": {"by_the_defects": 1.3, "by_their_mass_alone": 1.1, "by_their_bonds_alone": 0.015, "in_the_pure_crystal": 2.6}, "3 THz": {"by_the_defects": 13, "by_their_mass_alone": 9.8, "by_their_bonds_alone": 0.11, "in_the_pure_crystal": 8.7}, "4 THz": {"by_the_defects": 160, "by_their_mass_alone": 86, "by_their_bonds_alone": 0.52, "in_the_pure_crystal": 7.2}, "6 THz": {"by_the_defects": 150, "by_their_mass_alone": 220, "by_their_bonds_alone": 5.6, "in_the_pure_crystal": 25}, "8 THz": {"by_the_defects": 75, "by_their_mass_alone": 74, "by_their_bonds_alone": 37, "in_the_pure_crystal": 32}, "12 THz": {"by_the_defects": 60, "by_their_mass_alone": 63, "by_their_bonds_alone": 11, "in_the_pure_crystal": 100}}}, "lowest_resonance": {"frequency_THz": 4.7}, "the_guest's_neighbours": [{"to": "4 C", "distance_Å": 2.06, "stretching_constant_eV_per_Å2": 13.6}], "Si's_neighbours_in_the_pure_crystal": [{"to": "4 C", "distance_Å": 1.89, "stretching_constant_eV_per_Å2": 10.1}], "principal_stiffnesses_against_moving_that_atom_alone_eV_per_Å2": {"Sb": [28.1, 28.1, 28.1], "Si in the pure crystal": [25.2, 25.2, 25.2]}}}, "agreement": "At 300 K, 1e20 of these defects per cm³ lower the mean conductivity by 61% in r²SCAN, 63% in HSE06 and 62% in PBEsol. So the methods agree closely on the added resistivity, whose largest value is 1.08 times the smallest. Beside that of the Si that it replaces, the guest's mean stiffness is 13% higher in r²SCAN, 14% higher in HSE06 and 12% higher in PBEsol. In every method the change of mass alone scatters more than that of the bonds. The lowest resonance is at 5.0 THz in r²SCAN, 5.1 THz in HSE06 and 4.7 THz in PBEsol.", "structure": {"host": {"cell_in_Å": {"r²SCAN": {"a": 4.354}, "HSE06": {"a": 4.344}, "PBEsol": {"a": 4.358}}, "sites_in_r²SCAN": [["Si", "4a", 0.0, 0.0, 0.0], ["C", "4c", 0.25, 0.25, 0.25]], "starting_structure": "a measured one from the Crystallography Open Database"}, "the_guest's_place_in_r²SCAN_as_fractions_of_the_cell": [0.0, 0.0, 0.0], "nearby_atoms_in_r²SCAN_in_Å_from_the_guest_with_x_along_a_and_y_in_the_plane_of_a_and_b": [["Sb", 0.0, 0.0, 0.0], ["C", 1.19, 1.19, 1.19], ["C", -1.19, -1.19, 1.19], ["C", -1.19, 1.19, -1.19], ["C", 1.19, -1.19, -1.19], ["Si", 2.22, 2.22, 0.0], ["Si", -2.22, -2.22, 0.0], ["Si", -2.22, 0.0, -2.22], ["Si", 0.0, 2.22, -2.22], ["Si", 2.22, 0.0, 2.22], ["Si", 0.0, -2.22, 2.22], ["Si", 2.22, -2.22, 0.0], ["Si", 0.0, -2.22, -2.22], ["Si", 2.22, 0.0, -2.22], ["Si", -2.22, 2.22, 0.0], ["Si", -2.22, 0.0, 2.22], ["Si", 0.0, 2.22, 2.22]]}, "notes": {"on all the methods": ["These values are for this defect alone, spread at random, with no clusters or precipitates. The higher concentrations may be far more than the crystal can dissolve.", "A charged defect comes with free carriers or with other defects that balance its charge, and their own scattering is left out, as is any heat that carriers conduct. For a shallow dopant, the free carriers can scatter more than the dopant does.", "The charge's pull on the ions is included only within the supercell. In 16 tests in r²SCAN, carrying it on to 11 Å by Coulomb's law typically raised the added resistivity by about 10% (from −4 to +21%), so it's probably a little low here, unless other charges screen that pull. The rates at the lowest frequencies typically rose by half, and at most nearly threefold, while some others fell. In 56 more tests it moved the lowest resonance by over 10% in about a tenth, and at most by a factor of two.", "Spin–orbit coupling is left out.", "In r²SCAN, the added resistivity at 1e20 per cm³ changes by 6.3% without the finest mesh of wavevectors, by relaxation times, and by 0.65% if the second neighbours' own force constants come from the strain alone.", "In the small supercell, one k-point leaves a force of up to 0.12 eV/Å in r²SCAN on the structure that was relaxed with several. So the defect feels its periodic images strongly there, and the other methods' differences from r²SCAN are less sure.", "The pure crystal's own force constants and scattering rates were calculated once beforehand, in 93 core-hours, which the runs below leave out.", "VASP prints its BRMIX warning once in a charged cell's first, rough run, since that starts from neutral atoms' density. That one is harmless."]}, "run_times": ["r²SCAN relaxation in VASP, 2 runs (64 to 216 atoms): 200 to 943 s each on 32 vCPUs (AMD EPYC).", "r²SCAN relaxation in VASP (64 atoms): 31 s on 16 vCPUs (AMD EPYC).", "r²SCAN force constants in VASP (64 atoms): 376 s on 16 vCPUs (Intel Xeon).", "the change in the force constants, and the supercell's stability, 4 runs: 2 to 3 s each on 4 vCPUs (AMD EPYC).", "r²SCAN force constants in VASP, 2 runs (216 atoms): 940 to 1,035 s each on 32 vCPUs (AMD EPYC).", "the T-matrix, and the Boltzmann equation in phono3py, 3 runs: 298 to 302 s each on 16 vCPUs (Intel Xeon).", "the scattering's phase shifts, for any resonances, 3 runs: 92 to 109 s each on 16 vCPUs (AMD EPYC).", "HSE06 relaxation in VASP (64 atoms): 163 s on 16 vCPUs (AMD EPYC).", "HSE06 force constants in VASP (64 atoms): 500 s on 16 vCPUs (AMD EPYC).", "PBEsol relaxation in VASP (64 atoms): 47 s on 16 vCPUs (AMD EPYC).", "PBEsol force constants in VASP (64 atoms): 96 s on 16 vCPUs (AMD EPYC)."]}